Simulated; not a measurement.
{"formula": "Ta6CoRu5", "space_group": "C2/m", "property": "plasma frequency and Fermi velocity", "method": {"name": "r²SCAN", "program": "The DFT code and BoltzTraP2 26.3.1", "known_error": "In our tests on 28 metals, its plasma frequencies missed the measured ones by 13% in the median and were mostly too high, most of all in the magnets Fe and FeSn, at 1.7 and 2.6 times the measured."}, "notes": ["BoltzTraP2 interpolated the bands from 10537 irreducible k-points. The sums over the Fermi surface are at 300 K, without spin–orbit coupling. The plasma frequency is Drude's, unscreened. All electrons are taken to have one mean free path λ, which isn't calculated. Correlations that make electrons heavier are left out.", "These are the figures of the magnetic order that is given, and can change much with that order.", "The remaining notes are on the crystal's structure and ground state.", "r²SCAN puts the magnetic metals Cr, Fe and Co too low in energy beside many of their compounds, so one that has been made can seem unstable, most of all where that element is among its competing phases.", "r²SCAN can give a metal moments that are too large, or that the real one lacks, and can choose the wrong order."], "structure": {"cell": {"a": 14.318, "b": 4.313, "c": 6.858, "beta": 118.16}, "sites": [["Ta", "4i", 0.159, 0, 0.4091], ["Ta", "4i", 0.1779, 0, 0.9296], ["Ta", "4i", 0.4801, 0, 0.2285], ["Co", "2a", 0, 0, 0], ["Ru", "2c", 0, 0, 0.5], ["Ru", "4i", 0.3336, 0, 0.3627], ["Ru", "4i", 0.3362, 0, 0.8056]], "relaxed_in": "r²SCAN", "starting_structure": "a calculated one from the Alexandria database"}, "values": {"plasma_frequency_eV": 2.71, "rms_fermi_velocity_1e5_m_per_s": 2.79, "resistivity_times_mean_free_path_1e-16_ohm_m2": 21.4, "lowest_plasma_frequency_eV": 2.22, "highest_plasma_frequency_eV": 3.25, "resistivity_times_mean_free_path_along_best_axis_1e-16_ohm_m2": 14.6, "resistivity_times_mean_free_path_along_worst_axis_1e-16_ohm_m2": 30.8}, "ground_state": {"method": "r²SCAN", "program": "dft", "energy_above_hull_meV_per_atom": 34, "magnetic_order": "antiferromagnetic"}, "notes_on_the_results": {"notes": ["The plasma frequency is 3.25 eV along b, 2.56 at 22° from [101] and 2.22 at 20° from [10−1], with a root mean square of 2.71. On their own k-mesh, these sums have 0.56 states per eV and atom at the Fermi level.", "The resistivity times λ is 14.6 × 10⁻¹⁶ Ω m² along b, 25.2 at 30° from [101] and 30.8 at 12° from [10−1], with a harmonic mean of 21.4."]}, "run_times": {"this_property": ["r²SCAN single point with band energies, 68 runs (24 atoms, 225 k-points, spin-polarised): from 1.7 min (bands at 64 k-points) to 3.9 min (bands at 290 k-points) on 16 vCPUs (AMD EPYC), summing to 3.1 h.", "BoltzTraP2, band interpolation and Boltzmann transport, 4 runs (24 atoms, 24 bands): from 4 s (169 irreducible k-points) to 14 s (1,256 irreducible k-points) on 4 vCPUs (AMD EPYC), summing to 33 s.", "BoltzTraP2, band interpolation and Boltzmann transport, 2 runs (24 atoms, 24 bands): 32 s (3,473 irreducible k-points) and 5.3 min (10,537 irreducible k-points) on 32 vCPUs (AMD EPYC).", "Together these used 52 vCPU-hours."]}}